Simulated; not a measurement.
{"formula": "LaIrAl3", "space_group": "I4mm", "property": "orbital make-up of the electronic states", "method": {"name": "r²SCAN, with Löwdin's projections of the states", "program": "our DFT code", "known_error": "In our tests on 61 crystals, our DFT code and VASP agreed within 0.05 eV on a centre and 1 point on a share nine times in ten, but another choice of orbitals often changes a share by 10 to 60% of itself, and typically moves a centre by 0.1 eV, or by 0.3 for an early metal's d and 0.7 for a metal's p."}, "notes": ["Our DFT code projects the states on free atoms' orbitals, made orthogonal by Löwdin's method, and our own script averages over energy, so counts and shares are approximate.", "A shell's centre is the mean energy of the middle 80% of its filled states, over all its element's atoms, and its marks are the means around their 10% and 90% points. Its count includes its share of the bonds, so a formally empty shell has one too.", "Energies are from the Fermi level, and states are counted down to −12 eV, or −17 for La 5d and Al 3p. A shell may have gaps between its marks, so its centre is a mean and needn't be a level. Weight in a distant band can pull a mark far out, and the centre too.", "Densities of states are of both spins, and are converged to about 5%, except beside narrow peaks and in dips. Those at the Fermi level are averaged over about 0.1 eV, so beside a steep edge they take in its tail.", "The rest of the states lies in shells that aren't named, such as most elements' outer s, or in no orbital, as between the atoms. Most metals' empty p shells aren't projected on, so their neighbours' counts and shares take in part of that weight.", "The d shell of La is wide enough to take in part of the neighbours' states, so its weight in the filled states and at the Fermi level can be too high.", "The f shell of La is empty in the free atom, so its count is mixed in from other states, and its weight in the filled states and at the Fermi level depends much on the projection.", "These states are calculated without spin–orbit coupling, which would split Ir 5d."], "values": {"filled_shells": {"La 5d": {"electrons_per_atom": 2.1, "centre_eV": -2.3, "lower_mark_eV": -5.9, "upper_mark_eV": -0.3}, "La 4f": {"electrons_per_atom": 0.2, "centre_eV": -1.62, "lower_mark_eV": -4.2, "upper_mark_eV": -0.2}, "Ir 5d": {"electrons_per_atom": 8.2, "centre_eV": -2.71, "lower_mark_eV": -4.2, "upper_mark_eV": -1.2}, "Al 3p": {"electrons_per_atom": 2.1, "centre_eV": -3.01, "lower_mark_eV": -7.5, "upper_mark_eV": -0.5}}, "states_at_the_fermi_level_per_eV_per_atom": 0.56, "mean_states_per_eV_per_atom_in_ranges_from_the_fermi_level": {"−1.5 to 0 eV": 0.62, "−0.3 to 0 eV": 0.59, "0 to 0.3 eV": 0.62, "0 to 1.5 eV": 0.37}, "shares_at_the_fermi_level_percent": {"Al 3p": 40, "La 5d": 28, "Ir 5d": 18, "La 4f": 3, "the rest": 11}, "states_at_the_fermi_level_per_eV_per_atom_of_its_element": {"La 5d": 0.79, "La 4f": 0.093, "Ir 5d": 0.52, "Al 3p": 0.37}}, "structure": {"cell": {"a": 4.321, "c": 10.842}, "sites": [["La", "2a", 0, 0, 0], ["Ir", "2a", 0, 0, 0.3661], ["Al", "2a", 0, 0, 0.592], ["Al", "4b", 0, 0.5, 0.2515]], "relaxed_in": "r²SCAN", "starting_structure": "a calculated one from the Open Quantum Materials Database"}, "ground_state": {"method": "r²SCAN", "program": "our DFT code", "energy_above_hull_meV_per_atom": 94, "magnetic_order": "none"}, "notes_on_the_results": {"notes": ["Within 1.5 eV of the Fermi level the density of states, per eV and atom and averaged over about 0.1 eV, is highest (0.70) at −0.95 eV. Within 1.5 eV of the Fermi level it is lowest (0.24) at +1.30 eV."]}, "run_times": {"this_property": ["Our DFT code, r²SCAN single point with density of states (5 atoms, 9×9×9 k-mesh, 16×16×16 k-mesh for the density of states): 37 s on 4 vCPUs (AMD EPYC)."]}}